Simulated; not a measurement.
{"formula": "YBiO4", "space_group": "I4_1/a", "property": "Seebeck coefficient against doping and temperature", "of": {"carriers": "holes"}, "method": {"name": "Boltzmann equation at a constant relaxation time, on HSE06's bands with spin–orbit coupling, as our own script fitted them to its levels and r²SCAN's", "program": "The DFT code and BoltzTraP2 26.3.1", "known_error": "In our only tests with gaps over 1 eV in r²SCAN, on three oxides and TiCoSb, whose gaps reach 2.2 eV, it fell short of all 14 measured coefficients, typically by a third."}, "notes": ["BoltzTraP2 interpolated the bands from 188 k-points that symmetry leaves distinct, and misses further points near the edges by about 2 meV.", "Each mass is that of one parabolic band with as many holes and the same conductivity or Seebeck coefficient.", "The values without an axis are for grains of all orientations side by side.", "While one sign of carrier conducts, the coefficient depends on how the relaxation time changes with energy, and not on its length. The second set of values has scattering in proportion to the density of states, which in doped crystals missed measurements by more, nearly always falling short, and sometimes had the wrong sign.", "Doping only moves the Fermi level in the static crystal's bands, which is crude at 10²¹ per cm³. Phonon drag and polarons are left out, and whether the crystal can be so doped or so heated isn't calculated.", "The remaining notes are on the crystal's structure and ground state.", "The gap in r²SCAN is typically 20 to 30% too narrow, by our tests."], "caution": "Some of these results are doubtful; see the notes after them.", "structure": {"origin_choice": 2, "cell": {"a": 5.327, "c": 11.164}, "sites": [["Y", "4a", 0, 0.25, 0.125], ["Bi", "4b", 0, 0.25, 0.625], ["O", "16f", 0.1994, 0.0063, 0.2799]], "relaxed_in": "r²SCAN", "starting_structure": "a calculated one from the Alexandria database"}, "values": {"net_doping_per_cm3": [1e+18, 1e+19, 1e+20, 1e+21], "seebeck_coefficient_microvolt_per_K": {"300 K": [812, 614, 417, 229], "600 K": [876, 678, 479, 281], "900 K": [901, 703, 504, 306]}, "seebeck_coefficient_with_scattering_by_density_of_states_microvolt_per_K": {"300 K": [701, 503, 309, 147], "600 K": [839, 641, 444, 255], "900 K": [891, 693, 495, 299]}, "seebeck_coefficient_by_axis_microvolt_per_K": {"a": {"300 K": [799, 601, 405, 224], "600 K": [880, 682, 484, 287], "900 K": [911, 713, 515, 316]}, "c": {"300 K": [831, 632, 434, 236], "600 K": [870, 672, 473, 273], "900 K": [887, 689, 490, 291]}}, "conductivity_over_relaxation_time_1e18_per_ohm_m_s": {"300 K": [0.0069, 0.069, 0.68, 6.5], "600 K": [0.0054, 0.054, 0.53, 5.2], "900 K": [0.0045, 0.045, 0.45, 4.4]}, "conductivity_over_relaxation_time_by_axis_1e18_per_ohm_m_s": {"a": {"300 K": [0.0059, 0.059, 0.58, 5.3], "600 K": [0.0045, 0.045, 0.45, 4.3], "900 K": [0.0039, 0.039, 0.39, 3.8]}, "c": {"300 K": [0.0089, 0.089, 0.89, 8.9], "600 K": [0.0071, 0.071, 0.71, 7.0], "900 K": [0.0057, 0.057, 0.57, 5.6]}}, "fermi_level_below_the_valence_band_top_eV": {"300 K": [-0.17, -0.11, -0.05, 0.02], "600 K": [-0.41, -0.29, -0.17, -0.05], "900 K": [-0.66, -0.48, -0.3, -0.12]}, "conductivity_mass_in_electron_masses": {"300 K": [4.1, 4.1, 4.1, 4.3], "600 K": [5.3, 5.3, 5.3, 5.4], "900 K": [6.2, 6.2, 6.2, 6.4]}, "seebeck_mass_in_electron_masses": {"300 K": [12, 12, 12, 12], "600 K": [9.7, 9.7, 9.6, 9.4], "900 K": [7.8, 7.8, 7.8, 7.6]}, "highest_power_factor_over_relaxation_time_1e10_W_per_m_K2_s": {"300 K": 34, "600 K": 41, "900 K": 41}, "doping_at_that_power_factor_per_cm3": {"300 K": 1e+21, "600 K": 1e+21, "900 K": 1e+21}, "seebeck_coefficient_at_that_power_factor_microvolt_per_K": {"300 K": 229, "600 K": 281, "900 K": 306}, "gap_of_these_bands_eV": 2.52}, "ground_state": {"method": "r²SCAN", "program": "dft", "energy_above_hull_meV_per_atom": 8, "magnetic_order": "none"}, "notes_on_the_results": {"notes": ["The bands are r²SCAN's, corrected by a fit to HSE06's own levels at 38 k-points. Near the edges the fit misses a point that is left out of it by about 6 meV, on average.", "The bands have a gap of 2.52 eV, against a gap of 1.46 eV in r²SCAN with spin–orbit coupling.", "Within 0.3 eV of their top, the valence bands have maxima at the zone-boundary point k = (0, 0, 1) (one valley, shared by 2 bands), at a point near k = (0.42, 0.04, 0) (4 valleys, 0.04 eV lower), at Γ (one valley, 0.09 eV lower) and at a point near k = (0.07, 0.33, 1) (4 valleys, 0.19 eV lower). Here k is in the reciprocal axes of the conventional cell. Valleys with a barrier of under 15 meV between them count as one.", "The highest power factor is sought among the dopings of 10¹⁷ to 10²¹ per cm³ that give the coefficient the carriers' own sign, and leave the Fermi level within 0.5 eV of the gap. At 300, 600 and 900 K it is still rising at one of those limits.", "The remaining notes are on the crystal's structure and ground state.", "The crystal lies 8 meV per atom above another structure of this formula, one built by analogy with a form of YTaO₄, in space group P2/c."]}, "run_times": {"this_property": ["r²SCAN+SOC single point with band energies, 6 runs (12 atoms, 75 k-points): from 5 s (bands at 8 k-points) to 24 s (bands at 144 k-points) on 16 vCPUs, summing to 65 s.", "Gaussian-process model of a hybrid's correction to the bands, 3 runs: 1 to 2 s each on 4 vCPUs (AMD EPYC), summing to 5 s.", "HSE06+SOC single point with band energies, 2 runs (12 atoms, 32 k-points, light settings): 68 s (bands at 18 k-points) and 71 s (bands at 12 k-points) on 16 vCPUs (AMD EPYC).", "BoltzTraP2, band interpolation and Boltzmann transport (12 atoms, 12 bands, 188 irreducible k-points): 7 s on 4 vCPUs (AMD EPYC).", "BoltzTraP2, band interpolation and search for valleys (12 atoms, 12 bands, 188 irreducible k-points): 3 s on 4 vCPUs (AMD EPYC).", "Together these used 55 vCPU-minutes."]}}